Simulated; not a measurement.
{"material": "Hf₂Ga₃ on AlGaN₂(000-1)", "family": "contacts to nitride semiconductors", "design": {"semiconductor": "AlGaN2", "face": "(000-1)", "contact": "Hf2Ga3"}, "name": "Hf₂Ga₃ on AlGaN₂(000-1)", "semiconductor": "AlGaN2", "semiconductor_face": "(000-1)", "contact": "Hf2Ga3", "contact_structure": "relaxed from COD 1522706", "contact_space_group": "Fdd2", "spin": "none, so any magnetic order is left out", "terminating_element": null, "segregated_element": null, "method": "Periodic cells of alternating semiconductor and contact, each with two interfaces and its own orientation of the contact, which takes the strain. The learned potential PET-MAD chose each cell's endings and arrangement. Our DFT code then relaxed all but the semiconductor's middle in r²SCAN (PAW, 480 eV). A barrier joins r²SCAN's Fermi level to the bulk's HSE06 band edges through the electrostatic potential in that middle, with spin–orbit coupling in the valence edge. It is the named face's, and the interface energy is the mean of that face's and the opposite one's. The interface energy is against the bulk semiconductor and the strained contact, whose strain energy is the learned potential's, at the chemical potentials given, which are in the middle of any range that is left free, and against the pure element for any added atoms. That with no reservoir has each cell at the potentials that favour it least, of those that the two crystals allow with the difference between the two mixed elements held as given. A relaxation has settled once its forces are under 0.12 eV/Å and the next step promises under 0.03 eV, or once they are under 0.35 eV/Å and two steps have gained under 0.03 eV.", "check_against_measurements": {"summary": "This method failed its comparison with measurements on such contacts. Against published electron barriers of 13 contacts on GaN and AlN, it was 1.16 eV off (root mean square), though studies of n-type and p-type layers differ by more than that among themselves. Within one study, the difference between two contacts was 1.00 eV off, which is worse than the 0.42 eV of predicting none. AlGaN₂, BN, most compounds and interface energies are unchecked. That comparison came before the search was made to favour stoichiometric faces, and a rerun of most of its cases was still worse than predicting none. The calculated gaps of GaN and AlN are 3.15 and 5.61 eV, against a measured 3.43 (Liu et al., MRS Proceedings) and 6.02 (Physical Review B 82, 075208, 2010). So these values are this method's, and aren't known to be a real contact's.", "properties": {}}, "notes": ["across this face the ordered alloy is a stack of pure planes, and each face is tried with only three of its four endings, so which parent compound's layer the contact meets, and a surplus of up to a plane, needn't be a preference", "on this polar face the barrier is rough, as the potential's slope in the semiconductor's middle is followed in a straight line to the face", "every interface is clean and at 0 K; the search lets the outer 3 to 4 Å of each crystal mix, which for a reactive metal can take up most or all of the contact, as that may be only 11 Å thick", "the search is short and can miss the lowest arrangement, and the barriers have no image lowering or band bending", "the k-mesh is shifted to leave out the zone's centre, so states at a band's very edge aren't sampled; a negative barrier means that the Fermi level lies in the band, and its size is rough", "VASP supplied the band edges' small steps from the k-mesh to the true extrema, and the spin–orbit shift", "the two mixed elements' chemical potentials differ as the energies of formation of AlN and GaN do, or as nearly as the contact allows", "in choosing the cells, any more or less N than a stoichiometric face has was priced at whichever end of the semiconductor's range of chemical potentials favours it least", "AlGaN₂ is an ordered crystal, which stands for the alloy with equal parts", "the search could add or remove outer atoms, so the element that meets the contact needn't be the one that usually ends this face"], "electron_barrier_eV": 1.96, "hole_barrier_eV": 2.22, "hse06_band_gap_eV": 4.18, "interface_energy_J_per_m2": 0.27, "interface_energy_with_no_reservoir_J_per_m2": 1.07, "values_are": "means over the cells", "cells_without_a_result": 0, "barrier_standard_error_eV": 0.19, "barrier_standard_error_is": "from the 0.27 eV by which such a contact's cells usually scatter", "chemical_potentials_against_the_elements_eV": {"Al": -2.42, "Ga": -0.47, "N": -0.82, "Hf": -0.7}, "cells": [{"contact_face": "(010)", "contact_strains_percent": [0.8, 0.1], "area_angstrom2": 25.7, "formula": "Al12Ga27Hf11N27", "electron_barrier_eV": 1.95, "hole_barrier_eV": 2.23, "interface_energy_J_per_m2": 0.11, "rough_electron_barrier_at_the_opposite_face_eV": 0.93, "k_mesh": [6, 6, 1], "largest_force_eV_per_angstrom": 0.033, "relaxation_settled": true, "thickest_mixed_layer_angstrom": 0.0, "contact_atoms": 26, "contact_atoms_over_3.6_angstrom_from_the_semiconductors": 17, "structure_from_the_learned_potential": {"lattice_angstrom": [[4.718, 2.724, 0.0], [-4.718, 2.724, 0.0], [-2.367, -0.709, 39.378]], "species": ["Ga", "Ga", "Ga", "Hf", "Hf", "N", "N", "N", "Hf", "Ga", "N", "N", "N", "Ga", "Ga", "Al", "Al", "Al", "N", "N", "N", "Ga", "Ga", "Ga", "N", "N", "N", "Al", "Al", "Al", "N", "N", "N", "Ga", "Ga", "Ga", "N", "N", "N", "Al", "Al", "Al", "N", "N", "N", "Ga", "Ga", "Ga", "N", "N", "N", "Al", "Al", "Al", "N", "N", "N", "Ga", "Ga", "Hf", "Ga", "Hf", "Ga", "Ga", "Hf", "Ga", "Hf", "Ga", "Ga", "Hf", "Ga", "Hf", "Ga", "Ga", "Hf", "Ga", "Hf"], "cartesian_positions_angstrom": [[2.162, 4.252, -13.111], [2.652, 1.463, -13.066], [-0.071, 2.463, -13.052], [1.573, 2.721, -10.722], [-4.719, 2.72, -11.202], [3.245, 3.548, -9.881], [0.022, 3.753, -9.876], [1.453, 0.859, -9.881], [-1.573, 2.723, -10.633], [1.542, 0.897, -7.905], [-1.571, 2.723, -7.32], [1.575, 2.723, -7.3], [0.002, -0.001, -7.244], [0.011, 3.664, -7.905], [3.172, 3.608, -7.905], [-1.571, 2.723, -5.384], [0.001, -0.001, -5.349], [1.575, 2.723, -5.376], [-3.14, 3.632, -4.826], [-1.576, 0.91, -4.826], [-0.001, 3.625, -4.827], [-3.145, 3.632, -2.846], [-1.573, 0.908, -2.846], [0.0, 3.632, -2.846], [-1.573, 2.724, -2.178], [0.0, 0.0, -2.178], [1.573, 2.724, -2.178], [-1.573, 2.724, -0.286], [0.0, 0.0, -0.286], [1.573, 2.724, -0.286], [-3.145, 3.632, 0.286], [-1.573, 0.908, 0.286], [0.0, 3.632, 0.286], [-3.145, 3.632, 2.252], [-1.573, 0.908, 2.252], [0.0, 3.632, 2.252], [-1.573, 2.724, 2.919], [0.0, 0.0, 2.919], [1.573, 2.724, 2.919], [-1.572, 2.726, 4.805], [0.002, -0.001, 4.807], [1.572, 2.724, 4.806], [-3.145, 3.631, 5.397], [-1.573, 0.909, 5.384], [-0.0, 3.631, 5.397], [-1.575, 0.912, 7.328], [-0.001, 3.631, 7.352], [-3.144, 3.632, 7.351], [4.704, 2.732, 8.02], [1.584, 2.729, 8.025], [-1.574, 2.714, 8.036], [4.709, 2.728, 9.89], [1.581, 2.723, 9.9], [-1.574, 2.73, 9.914], [0.004, 3.629, 10.441], [1.565, 0.914, 10.448], [3.146, 3.636, 10.619], [-3.408, 3.434, 12.408], [0.314, 3.769, 12.388], [3.125, 3.74, 12.738], [-1.493, 3.79, 14.033], [0.766, 2.177, 14.704], [-3.855, 2.149, 15.464], [-1.465, 0.651, 15.657], [-1.537, 3.408, 16.779], [1.167, 3.068, 17.361], [0.134, 0.529, 18.072], [-2.184, 1.891, 19.02], [2.538, 1.921, 19.24], [0.12, 3.22, 20.052], [-3.643, 2.977, 20.83], [-1.55, 0.778, 21.549], [-1.518, 3.517, 22.398], [0.876, 2.182, 22.52], [-3.919, 2.114, 23.642], [-0.989, 1.747, 24.206], [2.387, 2.025, 24.793]]}, "structure_relaxed_in_r2scan": {"lattice_angstrom": [[4.718, 2.724, 0.0], [-4.718, 2.724, 0.0], [-2.375, -0.734, 39.328]], "species": ["Ga", "Ga", "Ga", "Hf", "Hf", "N", "N", "N", "Hf", "Ga", "N", "N", "N", "Ga", "Ga", "Al", "Al", "Al", "N", "N", "N", "Ga", "Ga", "Ga", "N", "N", "N", "Al", "Al", "Al", "N", "N", "N", "Ga", "Ga", "Ga", "N", "N", "N", "Al", "Al", "Al", "N", "N", "N", "Ga", "Ga", "Ga", "N", "N", "N", "Al", "Al", "Al", "N", "N", "N", "Ga", "Ga", "Hf", "Ga", "Hf", "Ga", "Ga", "Hf", "Ga", "Hf", "Ga", "Ga", "Hf", "Ga", "Hf", "Ga", "Ga", "Hf", "Ga", "Hf"], "cartesian_positions_angstrom": [[2.163, 4.26, -13.097], [2.61, 1.459, -13.072], [-0.089, 2.513, -13.048], [1.558, 2.72, -10.732], [-4.724, 2.712, -11.31], [3.231, 3.543, -9.887], [0.022, 3.755, -9.871], [1.449, 0.871, -9.874], [-1.581, 2.723, -10.608], [1.535, 0.898, -7.932], [-1.573, 2.722, -7.315], [1.574, 2.724, -7.289], [-0.002, 0.001, -7.232], [0.011, 3.669, -7.93], [3.172, 3.603, -7.938], [-1.572, 2.723, -5.397], [-0.0, 0.0, -5.356], [1.573, 2.723, -5.386], [-3.139, 3.632, -4.813], [-1.577, 0.912, -4.812], [-0.001, 3.627, -4.813], [-3.145, 3.632, -2.846], [-1.573, 0.908, -2.846], [0.0, 3.632, -2.846], [-1.573, 2.724, -2.178], [0.0, 0.0, -2.178], [1.573, 2.724, -2.178], [-1.573, 2.724, -0.286], [0.0, 0.0, -0.286], [1.573, 2.724, -0.286], [-3.145, 3.632, 0.286], [-1.573, 0.908, 0.286], [0.0, 3.632, 0.286], [-3.145, 3.632, 2.252], [-1.573, 0.908, 2.252], [0.0, 3.632, 2.252], [-1.573, 2.724, 2.919], [0.0, 0.0, 2.919], [1.573, 2.724, 2.919], [-1.572, 2.729, 4.816], [0.002, 0.003, 4.817], [1.57, 2.726, 4.817], [-3.144, 3.635, 5.388], [-1.573, 0.912, 5.373], [-0.001, 3.636, 5.389], [-1.573, 0.918, 7.329], [-0.001, 3.637, 7.362], [-3.145, 3.638, 7.36], [4.705, 2.737, 8.002], [1.587, 2.738, 8.001], [-1.574, 2.718, 8.012], [4.705, 2.732, 9.898], [1.582, 2.732, 9.899], [-1.575, 2.734, 9.916], [0.003, 3.63, 10.403], [1.568, 0.924, 10.411], [3.148, 3.645, 10.59], [-3.434, 3.466, 12.375], [0.33, 3.764, 12.367], [3.112, 3.749, 12.736], [-1.487, 3.792, 13.992], [0.77, 2.132, 14.701], [-3.843, 2.108, 15.414], [-1.441, 0.589, 15.594], [-1.516, 3.337, 16.736], [1.201, 3.04, 17.324], [0.137, 0.489, 18.028], [-2.178, 1.848, 18.987], [2.532, 1.872, 19.2], [0.123, 3.185, 20.01], [-3.65, 2.947, 20.789], [-1.563, 0.734, 21.504], [-1.528, 3.489, 22.345], [0.868, 2.153, 22.474], [-3.934, 2.08, 23.604], [-0.991, 1.749, 24.142], [2.38, 2.013, 24.755]]}}, {"contact_face": "(010)", "contact_strains_percent": [0.8, 0.1], "area_angstrom2": 25.7, "formula": "Al12Ga25Hf11N27", "electron_barrier_eV": 1.98, "hole_barrier_eV": 2.21, "interface_energy_J_per_m2": 0.43, "rough_electron_barrier_at_the_opposite_face_eV": 1.01, "k_mesh": [6, 6, 1], "largest_force_eV_per_angstrom": 0.098, "relaxation_settled": true, "thickest_mixed_layer_angstrom": 1.1, "contact_atoms": 24, "contact_atoms_over_3.6_angstrom_from_the_semiconductors": 15, "structure_from_the_learned_potential": {"lattice_angstrom": [[4.718, 2.724, 0.0], [-4.718, 2.724, 0.0], [-0.225, 0.127, 38.527]], "species": ["Ga", "Ga", "Hf", "Ga", "N", "Hf", "Hf", "N", "Hf", "N", "Ga", "N", "Ga", "N", "N", "Ga", "Al", "Al", "Al", "N", "N", "N", "Ga", "Ga", "Ga", "N", "N", "N", "Al", "Al", "Al", "N", "N", "N", "Ga", "Ga", "Ga", "N", "N", "N", "Al", "Al", "Al", "N", "N", "N", "Ga", "Ga", "Ga", "N", "N", "N", "Al", "Al", "Al", "N", "N", "N", "Ga", "Ga", "Hf", "Ga", "Hf", "Ga", "Hf", "Ga", "Ga", "Hf", "Ga", "Hf", "Ga", "Ga", "Hf", "Ga", "Hf"], "cartesian_positions_angstrom": [[1.815, 3.678, -14.632], [-0.464, 5.124, -14.351], [-2.81, 3.682, -13.635], [-0.193, 2.81, -12.954], [-3.231, 3.349, -11.626], [-0.309, 5.256, -11.336], [1.373, 2.493, -10.597], [3.071, 3.433, -9.92], [-1.718, 2.652, -10.468], [-0.056, 3.736, -9.83], [1.557, 0.92, -8.092], [-1.579, 2.713, -7.321], [0.006, 3.672, -7.854], [-4.69, 2.75, -7.263], [1.566, 2.715, -7.269], [3.154, 3.584, -7.863], [-1.581, 2.725, -5.387], [0.013, 0.01, -5.361], [1.572, 2.714, -5.365], [-3.139, 3.631, -4.81], [-1.574, 0.91, -4.828], [-0.005, 3.631, -4.833], [-3.145, 3.632, -2.846], [-1.573, 0.908, -2.846], [0.0, 3.632, -2.846], [-1.573, 2.724, -2.178], [0.0, 0.0, -2.178], [1.573, 2.724, -2.178], [-1.573, 2.724, -0.286], [0.0, 0.0, -0.286], [1.573, 2.724, -0.286], [-3.145, 3.632, 0.286], [-1.573, 0.908, 0.286], [0.0, 3.632, 0.286], [-3.145, 3.632, 2.252], [-1.573, 0.908, 2.252], [0.0, 3.632, 2.252], [-1.573, 2.724, 2.919], [0.0, 0.0, 2.919], [1.573, 2.724, 2.919], [-1.571, 2.727, 4.806], [0.003, -0.0, 4.808], [1.572, 2.723, 4.808], [-3.144, 3.631, 5.397], [-1.573, 0.909, 5.382], [-0.001, 3.631, 5.398], [-1.574, 0.914, 7.326], [-3.143, 3.631, 7.353], [-0.002, 3.631, 7.355], [-0.015, 0.008, 8.017], [1.586, 2.73, 8.021], [-1.574, 2.713, 8.04], [4.704, 2.731, 9.888], [1.588, 2.725, 9.895], [-1.573, 2.724, 9.924], [0.012, 3.631, 10.431], [1.562, 0.914, 10.443], [-1.573, 0.912, 10.634], [0.325, 3.771, 12.366], [1.289, 0.75, 12.395], [3.158, 3.646, 12.781], [-1.529, 3.721, 13.947], [0.759, 2.265, 14.697], [-2.619, 1.864, 15.327], [4.002, 2.47, 16.169], [1.676, 1.1, 17.061], [-0.726, 2.459, 17.189], [1.654, 3.78, 18.096], [-0.041, 0.43, 18.846], [-1.736, 3.804, 19.552], [0.629, 2.501, 20.417], [-1.764, 1.139, 20.625], [-4.109, 2.456, 21.57], [2.368, 1.852, 22.245], [-0.737, 2.4, 22.892]]}, "structure_relaxed_in_r2scan": {"lattice_angstrom": [[4.718, 2.724, 0.0], [-4.718, 2.724, 0.0], [-0.439, 0.297, 38.376]], "species": ["Ga", "Ga", "Hf", "Ga", "N", "Hf", "Hf", "N", "Hf", "N", "Ga", "N", "Ga", "N", "N", "Ga", "Al", "Al", "Al", "N", "N", "N", "Ga", "Ga", "Ga", "N", "N", "N", "Al", "Al", "Al", "N", "N", "N", "Ga", "Ga", "Ga", "N", "N", "N", "Al", "Al", "Al", "N", "N", "N", "Ga", "Ga", "Ga", "N", "N", "N", "Al", "Al", "Al", "N", "N", "N", "Ga", "Ga", "Hf", "Ga", "Hf", "Ga", "Hf", "Ga", "Ga", "Hf", "Ga", "Hf", "Ga", "Ga", "Hf", "Ga", "Hf"], "cartesian_positions_angstrom": [[2.063, 3.494, -14.104], [-0.25, 4.849, -14.308], [-2.73, 3.525, -13.533], [-0.253, 2.611, -12.878], [-3.287, 3.278, -11.546], [-0.398, 5.268, -11.484], [1.335, 2.462, -10.526], [3.048, 3.4, -9.935], [-1.73, 2.63, -10.46], [-0.081, 3.76, -9.869], [1.561, 0.937, -8.068], [-1.572, 2.715, -7.322], [0.002, 3.686, -7.898], [-4.701, 2.754, -7.259], [1.561, 2.74, -7.26], [3.152, 3.586, -7.899], [-1.582, 2.727, -5.398], [0.006, 0.014, -5.369], [1.566, 2.725, -5.371], [-3.141, 3.636, -4.808], [-1.576, 0.915, -4.814], [-0.009, 3.637, -4.817], [-3.145, 3.632, -2.846], [-1.573, 0.908, -2.846], [0.0, 3.632, -2.846], [-1.573, 2.724, -2.178], [0.0, 0.0, -2.178], [1.573, 2.724, -2.178], [-1.573, 2.724, -0.286], [0.0, 0.0, -0.286], [1.573, 2.724, -0.286], [-3.145, 3.632, 0.286], [-1.573, 0.908, 0.286], [0.0, 3.632, 0.286], [-3.145, 3.632, 2.252], [-1.573, 0.908, 2.252], [0.0, 3.632, 2.252], [-1.573, 2.724, 2.919], [0.0, 0.0, 2.919], [1.573, 2.724, 2.919], [-1.572, 2.729, 4.814], [0.002, 0.001, 4.817], [1.571, 2.726, 4.817], [-3.144, 3.634, 5.388], [-1.572, 0.913, 5.373], [-0.0, 3.634, 5.39], [-1.572, 0.919, 7.33], [-3.142, 3.635, 7.358], [-0.002, 3.635, 7.363], [-0.011, 0.013, 7.999], [1.588, 2.734, 7.998], [-1.574, 2.718, 8.02], [4.71, 2.73, 9.891], [1.58, 2.729, 9.891], [-1.573, 2.735, 9.928], [0.011, 3.63, 10.398], [1.565, 0.925, 10.419], [-1.571, 0.915, 10.588], [0.346, 3.812, 12.362], [1.266, 0.78, 12.392], [3.167, 3.603, 12.723], [-1.526, 3.72, 13.91], [0.748, 2.287, 14.737], [-2.46, 1.782, 15.304], [4.025, 2.367, 16.17], [1.684, 1.014, 17.014], [-0.705, 2.372, 17.223], [1.684, 3.697, 18.044], [0.001, 0.337, 18.838], [-1.743, 3.74, 19.547], [0.609, 2.44, 20.364], [-1.756, 1.066, 20.581], [-4.052, 2.39, 21.578], [2.266, 1.923, 22.238], [-0.793, 2.395, 22.824]]}}], "notes_on_the_results": {"notes": ["the search could add or remove atoms at the chemical potentials given, as if from a reservoir, and the interface energy includes what that gained; had the two crystals been their only source, with pure elements left over or the alloy's proportions shifted, the same cells would give 1.07 J/m², or less if those elements reacted in turn"]}, "run_times": ["structure search with the learned potential PET-MAD, 2 runs (75 to 77 atoms): 302 to 360 s each on 16 vCPUs (Intel Xeon).", "r²SCAN relaxation in our DFT code, 2 runs (75 to 77 atoms): 216 to 413 s each on 16 vCPUs (Intel Xeon).", "r²SCAN single point in our DFT code (77 atoms): 280 s on 16 vCPUs (AMD EPYC).", "r²SCAN single point in our DFT code (75 atoms): 151 s on 16 vCPUs (Intel Xeon)."]}